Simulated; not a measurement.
{"material": "P4/mmm CuAu(101) on Pnma Ni₂Ge(101)", "family": "joints between two conductors", "design": {"substrate": "Ni2Ge", "film": "CuAu", "fit": 1}, "method": "One abrupt interface between two stoichiometric slabs in vacuum, at 0 K, with the film strained to the substrate. Indices are on the axes of each space group's standard setting. Each crystal was relaxed beforehand in r²SCAN+rVV10 in VASP. The learned potential PET-MAD ranked its faces and endings, and with D3 chose the arrangement, and but for magnetic metals and some other magnets set the film's thinning and inner displacements and each slab's far face, which DFT holds as they are. r²SCAN+rVV10 in our DFT code (PAW, 480 eV, dipole correction) relaxed up to 6 Å on each side of the interface, and the same atoms of each slab alone, for up to three pairs of endings. The values are those of the pair with the highest work of separation less the cost of its two cuts, which is the potential's less what the bare slabs gain in DFT.", "check_against_measurements": {"summary": "The works were compared with published values for 30 pairs. The 6 pairs of solid elements, whose values rest on estimated surface energies, were 0.27 J/m² off (root mean square), but the 24 of a metal on a carbide, nitride or boride, mostly measured as liquid drops and then raised by 28% (the median by which the solid metals' calculated surface energies exceed their liquids' measured surface tensions), were 1.3 J/m² too high on average, and their differences hardly beat predicting none (1.15 against 1.26 J/m²). The work functions of 41 faces, nearly all of elements, were 0.31 eV off, and 0.11 eV too low on average. Works between other compounds, and the distance, are unchecked. About a fifth of the library was added after this comparison: most of its magnets, ordered alloys and semimetals, every crystal of over 24 atoms, and those with Pr, Nd or a noble gas.", "properties": {"work of separation": {"bar": "missed, with an error in a change of 1.18 J/m², against a bar of 0.45 and 1.44 for predicting no change", "least_change_taken_as_resolved": "1.45 J/m²"}, "contact potential": {"bar": "missed, with an error in a change of 0.41 eV, against a bar of 0.30 and 0.82 for predicting no change", "least_change_taken_as_resolved": "0.45 eV"}}}, "warnings": ["Nothing tests how far the two crystals would react in time, or whether this interface could be grown. Other faces, endings or oxygen contents can give very different values."], "caution": "Some of these results are doubtful; see the notes after them.", "substrate": {"formula": "Ni2Ge", "space_group": "Pnma", "face": "(101)", "cells_in_the_ending": 1, "outer_planes_before_relaxing": "NiGe, Ni₂ at 0.5 Å, NiGe at 1.1 Å, NiGe at 2.1 Å", "on_the_relaxed_bare_face": "each element's outermost atom lies at a depth of 0.0 Å for Ni and 0.0 Å for Ge", "bare_work_function_eV": 4.84}, "film": {"formula": "CuAu", "space_group": "P4/mmm", "face": "(101)", "cells_in_the_ending": 1, "outer_planes_before_relaxing": "CuAu, CuAu at 2.2 Å", "on_the_relaxed_bare_face": "each element's outermost atom lies at a depth of 0.0 Å for Au and 0.1 Å for Cu", "note": "The lattice lengths are the unstrained crystal's, and the bare levels the strained film's.", "bare_work_function_eV": 5.0}, "fit": "5 cells of CuAu(101) on 2 of Ni₂Ge(101), with [12-1] along [010], in 66.4 Å² and 132 atoms; the film is strained by +4.6% and −2.4% in the plane and −0.3% along its normal", "values": {"work_of_separation_J_per_m2": 2.87, "shortest_distance_across_A": 2.39, "contact_potential_eV": 0.16}, "standard_errors": {"work_of_separation_J_per_m2": 0.09, "contact_potential_eV": 0.03, "shortest_distance_across_A": 0.03}, "definitions": {"work_of_separation_J_per_m2": "The energy to part the interface into two relaxed slabs, with the film still strained.", "shortest_distance_across_A": "The shortest distance between an atom of the substrate and one of the film.", "contact_potential_eV": "The film's work function less the substrate's, on the bare faces that join.", "standard_errors": "Rough allowances for tied endings, a field in a slab, charge in r²SCAN's bands or a semimetal's gap on the k-mesh. They aren't statistical, and leave out the method's own error."}, "search": ["the learned potential PET-MAD, with D3's dispersion, relaxed 32 placings of 2 pairs of endings, and has a work of separation of 2.97 J/m² for this one", "Ni₂Ge ends, before relaxing and in one cell of its face, in NiGe, Ni₂ at 0.5 Å, NiGe at 1.1 Å, NiGe at 2.1 Å", "CuAu ends, before relaxing and in one cell of its face, in CuAu, CuAu at 2.2 Å", "CuAu's (101) is (111) on the fcc-like axes that are often used for it"], "other_endings": ["in the same DFT with Ni₂Ge ending in NiGe, Ni₂Ge at 0.8 Å, Ni at 1.2 Å, NiGe at 2.3 Å, which ranks 0.03 J/m² behind: contact potential +0.09 eV and work of separation 2.70 J/m², with a bare work function of 4.91 eV for Ni₂Ge and Cu–Ge nearest across (its joined cell's furthest atom, of Cu, moved 0.85 Å)", "another pair of endings ties with the first, in this ranking or in the potential's alone, so its values could have come first"], "bonding": "shortest distance across 2.39 Å (Cu–Ni, the film's atom first); contacts within 1.17 times their covalent radii and 0.7 Å of both atoms' shortest: Cu–Ni 21.1 per nm² at 2.39–2.89 Å, Cu–Ge 9.0 per nm² at 2.44–2.79 Å, Au–Ni 12.0 per nm² at 2.52–3.01 Å, Au–Ge 3.0 per nm² at 2.55–2.58 Å", "structure": {"cell_A": [[-7.573, 0.0, 0.0], [-3.787, -8.769, 0.0], [0.0, 0.0, 38.4]], "symbols": "Ni Ge Ni Ni Ni Ge Ge Ni Ni Ni Ge Ni Ni Ge Ni Ni Ni Ge Ge Ni Ni Ni Ge Ni Ni Ge Ni Ni Ni Ge Ge Ni Ni Ni Ge Ni Ni Ge Ni Ni Ni Ge Ge Ni Ni Ni Ge Ni Ni Ge Ni Ni Ni Ge Ge Ni Ni Ni Ge Ni Ni Ge Ni Ni Ni Ge Ge Ni Ni Ni Ge Ni Cu Au Cu Au Cu Au Cu Au Cu Au Cu Au Cu Au Cu Au Cu Au Cu Au Cu Au Cu Au Cu Au Cu Au Cu Au Cu Au Cu Au Cu Au Cu Au Cu Au Cu Au Cu Au Cu Au Cu Au Cu Au Cu Au Cu Au Cu Au Cu Au Cu Au", "substrate_atoms": 72, "positions_from_the_learned_potential_A": [[-6.62, -6.96, 7.33], [-4.73, -2.88, 7.28], [-6.63, -1.69, 7.71], [-4.73, -8.57, 7.65], [-6.62, -4.27, 7.88], [-4.73, -5.83, 7.85], [-6.62, -8.53, 9.04], [-4.73, -1.53, 9.45], [-6.63, -6.13, 9.69], [-4.73, -4.26, 9.67], [-6.62, -2.9, 9.9], [-4.73, -7.91, 10.29], [-6.63, -0.88, 11.16], [-4.73, -5.87, 11.37], [-6.63, -4.52, 11.63], [-4.73, -2.61, 11.71], [-6.63, -7.2, 12.08], [-4.73, -0.19, 12.35], [-6.63, -2.75, 13.16], [-4.73, -4.5, 13.43], [-6.62, -0.34, 13.8], [-4.74, -7.17, 13.87], [-6.63, -5.82, 14.1], [-4.74, -2.08, 14.37], [-6.62, -3.8, 15.27], [-4.74, -0.05, 15.58], [-6.63, -7.44, 15.83], [-4.72, -5.52, 15.81], [-6.65, -1.4, 16.1], [-4.71, -3.17, 16.5], [-6.6, -5.67, 17.42], [-4.77, -7.37, 17.6], [-6.62, -3.14, 17.93], [-4.76, -1.26, 17.82], [-2.87, -0.0, 18.05], [-4.64, -4.74, 18.29], [-10.41, -6.96, 7.33], [-8.52, -2.88, 7.28], [-2.84, -1.69, 7.71], [-8.52, -8.57, 7.65], [-2.84, -4.27, 7.88], [-8.52, -5.83, 7.85], [-10.41, -8.53, 9.04], [-0.94, -1.53, 9.45], [-2.84, -6.13, 9.69], [-8.52, -4.26, 9.67], [-2.84, -2.9, 9.9], [-8.52, -7.91, 10.29], [-2.84, -0.88, 11.16], [-8.52, -5.87, 11.37], [-2.84, -4.52, 11.63], [-8.52, -2.61, 11.71], [-10.41, -7.2, 12.08], [-0.95, -0.19, 12.35], [-2.84, -2.75, 13.16], [-8.52, -4.5, 13.43], [-2.84, -0.34, 13.81], [-8.51, -7.18, 13.88], [-2.84, -5.83, 14.1], [-0.94, -2.07, 14.36], [-2.83, -3.8, 15.24], [-0.96, -0.04, 15.57], [-10.42, -7.47, 15.79], [-8.52, -5.52, 15.8], [-2.83, -1.42, 16.06], [-8.52, -3.14, 16.49], [-2.83, -5.78, 17.42], [-8.5, -7.33, 17.64], [-2.82, -3.0, 17.97], [-0.95, -1.29, 17.93], [-10.41, -8.69, 18.08], [-8.55, -4.73, 18.24], [-8.65, -8.41, 31.05], [-5.97, -7.51, 31.12], [-6.88, -6.34, 28.91], [-3.48, -0.2, 28.87], [-8.16, -7.78, 26.7], [-5.51, -6.9, 26.7], [-6.33, -5.66, 24.46], [-6.74, -8.3, 24.55], [-7.44, -6.96, 22.42], [-4.85, -5.99, 22.18], [-6.43, -4.89, 19.88], [-6.14, -7.49, 20.19], [-7.89, -3.15, 31.05], [-5.21, -2.25, 31.12], [-6.13, -1.08, 28.91], [-6.51, -3.71, 28.87], [-7.4, -2.52, 26.7], [-4.75, -1.64, 26.7], [-5.59, -0.38, 24.47], [-5.98, -3.03, 24.54], [-6.7, -1.71, 22.38], [-4.12, -0.82, 22.25], [-8.68, -8.64, 19.92], [-5.42, -2.47, 20.14], [-3.35, -6.66, 31.05], [-8.24, -5.75, 31.12], [-9.16, -4.59, 28.91], [-9.54, -7.22, 28.87], [-2.85, -6.03, 26.7], [-7.78, -5.15, 26.7], [-8.62, -3.88, 24.5], [-9.0, -6.53, 24.53], [-9.78, -5.15, 22.47], [-7.18, -4.31, 22.27], [-8.19, -3.04, 19.95], [-8.7, -6.11, 20.34], [-2.59, -1.39, 31.05], [-7.48, -0.49, 31.12], [-4.61, -8.1, 28.91], [-1.21, -1.96, 28.87], [-2.1, -0.77, 26.7], [-10.81, -8.66, 26.7], [-4.09, -7.38, 24.45], [-0.65, -1.25, 24.52], [-5.27, -8.64, 22.42], [-10.16, -7.79, 22.24], [-3.66, -6.65, 19.81], [-7.7, -0.54, 20.33], [-5.62, -4.9, 31.05], [-2.94, -4.0, 31.12], [-3.85, -2.84, 28.91], [-4.24, -5.46, 28.87], [-5.13, -4.27, 26.7], [-2.48, -3.4, 26.7], [-3.32, -2.14, 24.48], [-3.72, -4.78, 24.54], [-4.48, -3.41, 22.4], [-1.82, -2.53, 22.29], [-2.75, -1.48, 20.01], [-3.11, -4.1, 20.27]], "relaxed_positions_A": [[-6.62, -6.96, 7.33], [-4.73, -2.88, 7.28], [-6.63, -1.69, 7.71], [-4.73, -8.57, 7.65], [-6.62, -4.27, 7.88], [-4.73, -5.83, 7.85], [-6.62, -8.53, 9.04], [-4.73, -1.53, 9.45], [-6.63, -6.13, 9.69], [-4.73, -4.26, 9.67], [-6.62, -2.9, 9.9], [-4.73, -7.91, 10.29], [-6.63, -0.88, 11.16], [-4.73, -5.87, 11.37], [-6.63, -4.52, 11.63], [-4.73, -2.61, 11.71], [-6.63, -7.2, 12.08], [-4.73, -0.19, 12.35], [-6.63, -2.75, 13.16], [-4.73, -4.54, 13.42], [-6.62, -0.39, 13.8], [-4.74, -7.19, 13.88], [-6.63, -5.83, 14.12], [-4.74, -2.11, 14.4], [-6.62, -3.79, 15.28], [-4.75, -0.07, 15.59], [-6.65, -7.46, 15.83], [-4.73, -5.5, 15.82], [-6.66, -1.39, 16.14], [-4.71, -3.17, 16.53], [-6.61, -5.68, 17.41], [-4.78, -7.39, 17.59], [-6.63, -3.15, 17.95], [-4.76, -1.28, 17.87], [-2.88, 0.02, 18.09], [-4.66, -4.76, 18.3], [-10.41, -6.96, 7.33], [-8.52, -2.88, 7.28], [-2.84, -1.69, 7.71], [-8.52, -8.57, 7.65], [-2.84, -4.27, 7.88], [-8.52, -5.83, 7.85], [-10.41, -8.53, 9.04], [-0.94, -1.53, 9.45], [-2.84, -6.13, 9.69], [-8.52, -4.26, 9.67], [-2.84, -2.9, 9.9], [-8.52, -7.91, 10.29], [-2.84, -0.88, 11.16], [-8.52, -5.87, 11.37], [-2.84, -4.52, 11.63], [-8.52, -2.61, 11.71], [-10.41, -7.2, 12.08], [-0.95, -0.19, 12.35], [-2.84, -2.75, 13.16], [-8.52, -4.54, 13.42], [-2.84, -0.38, 13.8], [-8.52, -7.2, 13.89], [-2.84, -5.84, 14.12], [-0.95, -2.1, 14.38], [-2.83, -3.8, 15.26], [-0.96, -0.05, 15.57], [-10.43, -7.49, 15.81], [-8.52, -5.51, 15.81], [-2.83, -1.4, 16.1], [-8.52, -3.14, 16.52], [-2.84, -5.77, 17.41], [-8.54, -7.37, 17.63], [-2.82, -3.06, 17.98], [-0.98, -1.29, 17.97], [-10.44, -8.72, 18.14], [-8.54, -4.77, 18.24], [-8.61, -8.36, 31.1], [-5.93, -7.46, 31.18], [-6.84, -6.3, 28.96], [-3.43, -0.16, 28.92], [-8.11, -7.74, 26.75], [-5.46, -6.86, 26.75], [-6.3, -5.62, 24.49], [-6.72, -8.26, 24.61], [-7.42, -6.9, 22.48], [-4.82, -5.96, 22.2], [-6.46, -4.93, 19.87], [-6.16, -7.52, 20.26], [-7.85, -3.1, 31.1], [-5.17, -2.2, 31.18], [-6.08, -1.04, 28.96], [-6.46, -3.66, 28.92], [-7.36, -2.47, 26.75], [-4.7, -1.6, 26.75], [-5.55, -0.35, 24.5], [-5.95, -3.0, 24.59], [-6.64, -1.66, 22.46], [-4.07, -0.77, 22.27], [-8.72, -8.65, 19.97], [-5.46, -2.5, 20.19], [-3.31, -6.61, 31.1], [-8.2, -5.71, 31.18], [-9.11, -4.55, 28.96], [-9.49, -7.17, 28.92], [-2.81, -5.98, 26.75], [-7.73, -5.1, 26.75], [-8.58, -3.85, 24.53], [-8.98, -6.5, 24.58], [-9.75, -5.11, 22.51], [-7.14, -4.26, 22.27], [-8.24, -3.08, 19.92], [-8.73, -6.13, 20.35], [-2.55, -1.35, 31.1], [-7.44, -0.45, 31.18], [-4.57, -8.05, 28.96], [-1.16, -1.91, 28.92], [-2.05, -0.72, 26.75], [-10.76, -8.61, 26.75], [-4.05, -7.35, 24.49], [-0.62, -1.22, 24.57], [-5.25, -8.58, 22.5], [-10.14, -7.77, 22.27], [-3.68, -6.69, 19.81], [-7.73, -0.58, 20.4], [-5.58, -4.86, 31.1], [-2.9, -3.95, 31.18], [-3.81, -2.79, 28.96], [-4.19, -5.42, 28.92], [-5.08, -4.23, 26.75], [-2.43, -3.35, 26.75], [-3.27, -2.11, 24.51], [-3.69, -4.75, 24.59], [-4.44, -3.36, 22.46], [-1.78, -2.48, 22.29], [-2.8, -1.52, 19.98], [-3.16, -4.13, 20.32]], "largest_force_eV_per_A": 0.02}, "notes_on_the_results": {"warnings": ["The calculated cell of CuAu differs in shape from its measured one by over 5%, so the fit and the strains may not be the real crystal's."]}, "run_times": ["structure search with the learned potential PET-MAD and D3 (132 atoms): 262 s on 16 vCPUs (AMD EPYC).", "r²SCAN+rVV10 relaxation of a slab in our DFT code, 5 runs (60 to 132 atoms): 85 to 403 s each on 16 vCPUs (AMD EPYC, Intel Xeon).", "r²SCAN+rVV10 single point of a slab in our DFT code, 2 runs (132 atoms): 258 to 396 s each on 60 vCPUs (AMD EPYC, Intel Xeon).", "r²SCAN+rVV10 single point of a slab in our DFT code, 3 runs (60 to 72 atoms): 85 to 203 s each on 16 vCPUs (AMD EPYC)."]}